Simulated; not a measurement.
{"formula": "La12RuIr6", "space_group": "R-3", "property": "relaxed structure and formation energy", "method": {"name": "r²SCAN", "program": "our DFT code", "known_error": "On alloys and other crystals with few anions or none in our tests, it missed measured formation enthalpies by 0.05 eV per atom and volumes by 1.5% on average. Its competing phases and elements may have used any of our builds. Put on one zero, their energies agreed within 0.13 meV per atom in nine of ten, but about one magnetic run in fifty ended in another state."}, "notes": ["A learned potential took the relaxation's first steps, and DFT finished it. No distortion of lower symmetry was looked for, except any that an order of spins or orbitals brings, so the crystal may be unstable against one.", "The values with spin–orbit coupling rest on a further run, with no atom moved. All the others leave it out. In our tests on six compounds, our DFT code and VASP differed by 0.01 eV per atom on average in the coupling's effect on the formation energy.", "The hull is built from a list of measured and predicted phases of these elements, in the same method. Most of those were relaxed by a learned potential and then loosely by DFT, which in a few left the potential's cell as it was.", "In our tests the cohesive energies of 22 transition metals missed by 0.4 eV per atom on average, and a compound carries its elements' errors in proportion.", "The states at the Fermi level are averaged over about 0.1 eV.", "A label such as La1 counts that element's sites, in the structure's order.", "The formation energy is relative to double hcp La, hcp Ru and fcc Ir.", "Our list of phases has no other structure of this formula, so none was compared."], "structure": {"cell": {"a": 12.803, "c": 12.198}, "sites": [["La", "18f", 0.022, 0.215, 0.3931], ["La", "18f", 0.0362, 0.2036, 0.8836], ["Ru", "3a", 0, 0, 0], ["Ir", "18f", 0.0451, 0.2637, 0.6494]], "relaxed_in": "r²SCAN", "before_relaxation": {"source": "a calculated one from the Alexandria database", "space_group": "R-3", "cell": {"a": 12.867, "c": 12.154}, "sites": [["La", "18f", 0.0228, 0.2151, 0.393], ["La", "18f", 0.0375, 0.2034, 0.8823], ["Ru", "3a", 0, 0, 0], ["Ir", "18f", 0.0445, 0.2642, 0.6479]]}}, "values": {"formation_energy_eV_per_atom": -0.664, "energy_above_hull_meV_per_atom": 0, "cohesive_energy_eV_per_atom": 5.73, "band_gap_eV": 0.0, "states_at_fermi_level_per_eV_per_atom": 0.52, "unenhanced_sommerfeld_coefficient_mJ_per_K2_per_mol_of_atoms": 1.24, "density_g_per_cm3": 8.4, "volume_Å3_per_atom": 30.38, "magnetic_order": "none", "formation_energy_with_spin_orbit_eV_per_atom": -0.64, "band_gap_with_spin_orbit_eV": 0.0, "states_at_fermi_level_with_spin_orbit_per_eV_per_atom": 0.53, "dimensions_of_bonding": 3, "is_polar": false, "nearest_neighbours_Å": {"La–Ir": 2.79, "La–Ru": 2.8}, "neighbours": {"La1": "4 Ir at 2.79 to 3.17 Å and 5 La (2 at 3.70, 2 at 3.72 and 1 at 3.75 Å)", "La2": "1 Ru at 2.80 Å, 3 Ir (1 at 2.91, 1 at 2.95 and 1 at 3.37 Å) and 5 La (1 at 3.55, 3 at 3.72 and 1 at 3.75 Å)", "Ru": "6 La at 2.80 Å [octahedron, angles 84 to 96°]", "Ir": "7 La at 2.79 to 3.37 Å"}, "lowest_mixture_of_other_formulas": [{"formula": "La5Ir3", "space_group": "P4/ncc", "share_of_atoms": 0.842, "formation_energy_eV_per_atom": -0.729, "structure_is_from": "the Materials Project"}, {"formula": "La2Ru", "space_group": "Pnma", "share_of_atoms": 0.158, "formation_energy_eV_per_atom": -0.319, "structure_is_from": "OQMD"}], "energy_above_that_mixture_meV_per_atom": 0}, "notes_on_the_results": {"notes": ["The relaxed crystal is itself among the listed phases, one from Alexandria.", "No lower state came from starting with parallel spins."]}, "run_times": {"relaxation_and_ground_state": ["The learned potential PET-MAD, first guess at the structure, which DFT may not use (19 atoms): 12 s on 4 vCPUs (Intel Xeon).", "Our DFT code, r²SCAN single point, 5 runs (19 atoms): from 25 s (3×3×3 k-mesh, spin-polarised) to 96 s (160 k-points) on 4 vCPUs, summing to 5.1 min.", "Our DFT code, r²SCAN relaxation (19 atoms, 100 k-points, 6 steps): 78 s on 4 vCPUs (AMD EPYC 9R45).", "Our DFT code, r²SCAN single point with band energies (19 atoms, 100 k-points, bands at 79 k-points): 2.3 min on 4 vCPUs (Intel Xeon 6975P-C).", "Our DFT code, r²SCAN single point with density of states (19 atoms, 54 k-points, 432-point k-mesh for the density of states): 2.1 min on 4 vCPUs (Intel Xeon 6975P-C).", "Our DFT code, r²SCAN+SOC single point with density of states (19 atoms, 54 k-points, 432-point k-mesh for the density of states): 2.1 min on 16 vCPUs (Intel Xeon).", "Together these used 78 vCPU-minutes."]}}